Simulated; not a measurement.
{"formula": "TeOF2", "space_group": "Pca2_1", "property": "band gap", "method": {"name": "HSE06, without phonons or spin–orbit coupling, but for the values that name the coupling", "program": "dft", "known_error": "In our tests on crystals other than halides to which it gave 4 to 6 eV, HSE06 missed 14 measured band gaps by 0.4 eV on average, nearly always too narrow, and 28 edges of absorption by as much, either way."}, "notes": ["The change that spin–orbit coupling makes to the gap is from HSE06 made self-consistent with it.", "Coordinates of k are in the reciprocal axes of the conventional cell."], "caution": "The crystal's structure or ground state is in some doubt; see the notes after the results.", "values": {"band_gap_eV": 4.69, "gap_type": "direct", "valence_top_at": "zone-boundary point k = (0, 0.5, 0)", "conduction_bottom_at": "zone-boundary point k = (0, 0.5, 0)", "least_direct_gap_eV": 4.69, "band_gap_with_spin_orbit_eV": 4.6, "least_direct_gap_with_spin_orbit_eV": 4.6}, "structure": {"cell": {"a": 5.819, "b": 7.751, "c": 5.6}, "sites": [["Te", "4a", 0.0346, 0.1827, 0], ["O", "4a", 0.2264, 0.0908, 0.3183], ["F", "4a", 0.1, 0.727, 0.2075], ["F", "4a", 0.1692, 0.399, 0.0423]], "relaxed_in": "r²SCAN+rVV10", "starting_structure": "a guess, made by putting other elements into another crystal's structure, and relaxing or resizing it with learned potentials"}, "ground_state": {"method": "r²SCAN+rVV10", "program": "dft", "energy_above_hull_meV_per_atom": 69, "band_gap_eV": 3.84, "band_gap_with_spin_orbit_eV": 3.76, "magnetic_order": "none"}, "notes_on_the_results": {"notes": ["The remaining notes are on the crystal's structure and ground state.", "The crystal lies 69 meV per atom above another structure of this formula, a measured one (COD 1521091) in space group P2_1."]}, "run_times": {"this_property": ["HSE06 single point with band energies, 2 runs (16 atoms, bands at 2 k-points): 14 s (24 k-points) and 18 s (3×3×3 k-mesh) on 16 vCPUs (AMD EPYC).", "HSE06+SOC single point with band energies (16 atoms, 3×3×3 k-mesh, bands at 2 k-points): 61 s on 32 vCPUs (AMD EPYC).", "Together these used 41 vCPU-minutes."]}}